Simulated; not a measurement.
{"formula": "Sr2TiO4", "space_group": "I4/mmm", "property": "a calculation that gave no result", "of": "the paramagnet's gap, local moments and mass enhancement, from its d electrons' repulsion", "method": {"name": "DFT+DMFT, starting from the crystal as relaxed in r²SCAN", "program": "Quantum ESPRESSO 7.5", "settings": {"double_counting": "following", "bands": "pbesol", "kelvin": 600, "anion_u": true}, "in_general": "Dynamical mean-field theory solves open d shells' density–density repulsion by quantum Monte Carlo, without magnetic order, spin–orbit coupling or correlations between atoms. It starts from DFT, with a fixed U lowering anions' p levels. U is from linear response (±0.5 eV), and J 70% of the atom's. Gaps are mostly within 1 eV of measurement (Fe₂O₃'s is nearly doubled), γ within about threefold. Some Mott insulators stay metallic. This calculation starts from PBEsol's bands. In our tests its gaps on r²SCAN's and PBEsol's bands differed by up to about 0.8 eV, either way. On r²SCAN's its γ was lower in 9 of 10 metals, typically by 15%, and so further below measurement in 8. On r²SCAN's bands over a third of the high-spin oxides of Mn, Fe and Co didn't settle, and so got no values. On PBEsol's, the fluoride MnF₂'s gap is 2 to 4 eV too narrow. Quantum ESPRESSO gives the bands and U. TRIQS gives the orbitals and lattice sums, and w2dynamics the Monte Carlo, which TRIQS repeats. Our own scripts run the loop, fit the self-energy, and derive gaps, masses and γ."}, "notes": ["Its times may leave out other runs that it had begun."], "structure": {"cell": {"a": 3.889, "c": 12.586}, "sites": [["Sr", "4e", 0, 0, 0.3547], ["Ti", "2a", 0, 0, 0], ["O", "4c", 0, 0.5, 0], ["O", "4e", 0, 0, 0.1578]], "relaxed_in": "r²SCAN", "starting_structure": "a measured one from the Crystallography Open Database"}, "notes_on_the_results": {"notes": ["In PBEsol without spin, the d shell of Ti has under 0.25 states in the nearest 1.5 eV of the filled bands or of the empty ones. That is this method's cut-off, so it finds no open shell to correlate."]}, "run_times": {"this_calculation": ["Quantum ESPRESSO, PBEsol ground state with its orbital projections (7 atoms): 8 s on 16 vCPUs (AMD EPYC)."]}}